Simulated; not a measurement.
{"formula": "Mg4P6N12Te", "space_group": "I-43m", "property": "relaxed structure and formation energy", "method": {"name": "r²SCAN", "program": "dft", "known_error": "On compounds other than oxides and halides in our tests, it missed measured formation enthalpies by 0.06 eV per atom and volumes by 1.6% on average. Its competing phases and elements may have used any of our builds. Put on one zero, their energies agreed within 0.13 meV per atom in nine of ten, but about one magnetic run in fifty ended in another state."}, "notes": ["A learned potential took the relaxation's first steps, and DFT finished it. No distortion of lower symmetry was looked for, except any that an order of spins or orbitals brings, so the crystal may be unstable against one.", "The values with spin–orbit coupling rest on a further run, with no atom moved. All the others leave it out.", "The hull is built from a list of measured and predicted phases of these elements, in the same method. Most of those were relaxed by a learned potential and then loosely by DFT, which in a few left the potential's cell as it was.", "Our list of phases has no other structure of this formula, so none was compared.", "The gap in r²SCAN is typically 20 to 30% too narrow, by our tests.", "With spin–orbit coupling a gap in r²SCAN is usually too narrow, so it needn't be nearer the real one than the gap without."], "structure": {"cell": {"a": 8.411}, "sites": [["Mg", "8c", 0.1874, 0.1874, 0.1874], ["P", "12d", 0.25, 0.5, 0], ["N", "24g", 0.1451, 0.1451, 0.4256], ["Te", "2a", 0, 0, 0]], "relaxed_in": "r²SCAN", "before_relaxation": {"source": "a guess, made by putting other elements into another crystal's structure, and relaxing or resizing it with learned potentials", "space_group": "I-43m", "cell": {"a": 8.42}, "sites": [["Mg", "8c", 0.1874, 0.1874, 0.1874], ["P", "12d", 0.25, 0.5, 0], ["N", "24g", 0.1456, 0.1456, 0.4265], ["Te", "2a", 0, 0, 0]]}}, "values": {"formation_energy_eV_per_atom": -0.961, "energy_above_hull_meV_per_atom": 0, "cohesive_energy_eV_per_atom": 4.74, "band_gap_eV": 5.49, "gap_is_direct": true, "least_direct_gap_eV": 5.49, "density_g_per_cm3": 3.23, "volume_Å3_per_atom": 12.94, "magnetic_order": "none", "formation_energy_with_spin_orbit_eV_per_atom": -0.96, "band_gap_with_spin_orbit_eV": 5.36, "least_direct_gap_with_spin_orbit_eV": 5.36, "dimensions_of_bonding": 3, "is_polar": false, "nearest_neighbours_Å": {"P–N": 1.63, "Mg–N": 2.07, "Mg–Te": 2.73}, "neighbours": {"Mg": "3 N at 2.07 Å and 1 Te at 2.73 Å [MgN₃Te tetrahedron]", "P": "4 N at 1.63 Å", "N": "2 P at 1.63 Å (131° apart) and 1 Mg at 2.07 Å", "Te": "4 Mg at 2.73 Å"}, "lowest_mixture_of_other_formulas": [{"formula": "MgP2N4", "space_group": "I-4", "share_of_atoms": 0.913, "formation_energy_eV_per_atom": -0.851, "structure_is_from": "our own calculations"}, {"formula": "MgTe", "space_group": "P6_3mc", "share_of_atoms": 0.087, "formation_energy_eV_per_atom": -1.061, "structure_is_from": "the Materials Project"}], "energy_above_that_mixture_meV_per_atom": -91}, "notes_on_the_results": {"notes": ["Through its 3 N and 1 Te, Mg shares corners with 3 Mg (Mg–Te–Mg 109°) and 6 P. Through its 4 N, P shares corners with 4 Mg and 4 P (P–N–P 131°).", "The formation energy is relative to hcp Mg, black P (measured enthalpies usually start from red P or else from white P, which lies higher), N₂ molecules and trigonal Te.", "The relaxed crystal is itself among the listed phases, one built by analogy with a form of Mg₄P₆N₁₂S.", "No moments survive from a start with parallel spins.", "The band gap is direct, at Γ."]}, "run_times": {"relaxation_and_ground_state": ["The learned potential PET-MAD, first guess at the structure, which DFT may not use (23 atoms): 12 s on 4 vCPUs (AMD EPYC).", "r²SCAN single point, 3 runs (23 atoms): from 7 s (3×3×3 k-mesh) to 16 s (32 k-points, spin-polarised) on 4 vCPUs (AMD EPYC), summing to 38 s.", "r²SCAN relaxation (23 atoms, 32 k-points, 5 steps): 12 s on 4 vCPUs (AMD EPYC).", "r²SCAN single point with band energies, 2 runs (23 atoms, 32 k-points): 10 s (bands at 2 k-points) and 15 s (bands at 19 k-points) on 4 vCPUs (AMD EPYC).", "r²SCAN+SOC single point with band energies, 2 runs (23 atoms, 3×3×3 k-mesh): 14 s (bands at 7 k-points) and 16 s (with a search for the band edges over many further k-points) on 16 vCPUs (AMD EPYC).", "Together these used 14 vCPU-minutes."]}}